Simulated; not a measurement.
{"formula": "NbFeNi4", "space_group": "F-43m", "property": "relaxed structure and formation energy", "method": {"name": "r²SCAN", "program": "dft", "known_error": "On magnetic metals in our tests, it missed measured formation enthalpies by 0.08 eV per atom and volumes by 2% on average. Its competing phases and elements may have used any of our builds. Put on one zero, their energies agreed within 0.13 meV per atom in nine of ten, but about one magnetic run in fifty ended in another state."}, "notes": ["A learned potential took the relaxation's first steps, and DFT finished it. No distortion of lower symmetry was looked for, except any that an order of spins or orbitals brings, so the crystal may be unstable against one.", "The hull is built from a list of measured and predicted phases of these elements, in the same method. Most of those were relaxed by a learned potential and then loosely by DFT, which in a few left the potential's cell as it was.", "In our tests the cohesive energies of 22 transition metals missed by 0.4 eV per atom on average, and a compound carries its elements' errors in proportion.", "The states at the Fermi level are averaged over about 0.1 eV.", "The formation energy is relative to bcc Nb, ferromagnetic bcc Fe and ferromagnetic fcc Ni.", "Our list of phases has no other structure of this formula, so none was compared.", "r²SCAN puts the magnetic metals Cr, Fe and Co too low in energy beside many of their compounds, so one that has been made can seem unstable, most of all where that element is among its competing phases. In our tests, the formation energies of CoSb, Co₂P, Zr₂Co, HfCo₂, FeGe, FeSi and Cr₃Si lay about 0.1 to 0.2 eV per atom above measured ones, but those of Pt's alloys with Cr or Fe (CrPt₃, FePt, FePt₃ and Fe₃Pt) lay about as far below.", "r²SCAN can give a metal moments that are too large, or that the real one lacks, and can choose the wrong order."], "values": {"formation_energy_eV_per_atom": -0.126, "energy_above_hull_meV_per_atom": 97, "cohesive_energy_eV_per_atom": 5.08, "band_gap_eV": 0.0, "states_at_fermi_level_per_eV_per_atom": 1.23, "unenhanced_sommerfeld_coefficient_mJ_per_K2_per_mol_of_atoms": 2.9, "density_g_per_cm3": 8.89, "volume_Å3_per_atom": 11.93, "magnetic_order": "ferromagnetic", "kind_of_order_is_decided_in_this_method": true, "net_moment_μB_per_formula_unit": 3.47, "dimensions_of_bonding": 3, "is_polar": false, "nearest_neighbours_Å": {"Ni–Ni": 2.32, "Fe–Ni": 2.73, "Nb–Ni": 2.73}, "neighbours": {"Nb": "12 Ni at 2.73 Å and 4 Fe at 2.85 Å", "Fe": "12 Ni at 2.73 Å and 4 Nb at 2.85 Å", "Ni": "6 Ni (3 at 2.32 and 3 at 2.34 Å), 3 Fe at 2.73 Å and 3 Nb at 2.73 Å [icosahedron]"}, "lowest_mixture_of_other_formulas": [{"formula": "NbNi3", "space_group": "Pmmn", "share_of_atoms": 0.667, "formation_energy_eV_per_atom": -0.281, "structure_is_from": "the Materials Project"}, {"formula": "FeNi", "space_group": "P4/mmm", "share_of_atoms": 0.333, "formation_energy_eV_per_atom": -0.105, "structure_is_from": "the Materials Project"}], "energy_above_that_mixture_meV_per_atom": 97}, "structure": {"cell": {"a": 6.592}, "sites": [["Nb", "4a", 0, 0, 0], ["Fe", "4c", 0.25, 0.25, 0.25], ["Ni", "16e", 0.6245, 0.6245, 0.6245]], "relaxed_in": "r²SCAN", "before_relaxation": {"source": "a calculated one from the Alexandria database", "space_group": "F-43m", "cell": {"a": 6.645}, "sites": [["Nb", "4a", 0, 0, 0], ["Fe", "4c", 0.25, 0.25, 0.25], ["Ni", "16e", 0.6245, 0.6245, 0.6245]]}}, "run_times": {"relaxation_and_ground_state": ["The learned potential PET-OMat, first guess at the structure, which DFT may not use (6 atoms): 11 s on 4 vCPUs (AMD EPYC).", "r²SCAN single point, 3 runs (spin-polarised): from 18 s (6 atoms, 5×5×5 k-mesh) to 5.2 min (12 atoms, 432 k-points, light settings) on 4 vCPUs (Intel Xeon), summing to 6.2 min.", "r²SCAN single point (24 atoms, 216 k-points, spin-polarised, light settings): 3.3 min on 16 vCPUs (Intel Xeon).", "r²SCAN relaxation (6 atoms, 8×8×8 k-mesh, spin-polarised, 5 steps): 20 s on 4 vCPUs (Intel Xeon).", "r²SCAN relaxation, 2 runs (spin-polarised): 11 s (12 atoms, 256 k-points, 6 steps) and 44 s (24 atoms, 128 k-points, 7 steps) on 16 vCPUs.", "r²SCAN single point, 5 runs (6 atoms): from 8 s (9×9×9 k-mesh, light settings) to 28 s (1,024 k-points, spin-polarised, light settings) on 4 vCPUs (Intel Xeon), summing to 82 s.", "r²SCAN single point, 4 runs (spin-polarised): from 7 s (12 atoms, 432 k-points, light settings) to 41 s (12 atoms, 784 k-points) on 16 vCPUs, summing to 95 s.", "r²SCAN single point with band energies (6 atoms, 11×11×11 k-mesh, bands at 108 k-points, spin-polarised): 47 s on 4 vCPUs (Intel Xeon).", "Together these used 2.1 vCPU-hours."]}}